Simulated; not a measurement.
{"material": "amorphous SiO₂/largely crystalline HfO₂ with an oxide layer of 50% Sm and 50% Sr", "family": "dipole layers between amorphous silica and largely crystalline hafnia", "design": {"dopant": "Sm", "codopant": "Sr", "share": 50}, "added_cations_1e14_per_cm2": {"Sm": 3.63, "Sr": 3.63}, "method": "Learned potentials made this structure. NEP89 quenched the two films, and PET-MAD relaxed them, and then, with every mass set to 25 u, melted the middle of the stack at 5000 K, held it at 3200 K for 4.5 ps, cooled it to 1400 K in 9 ps and then to 100 K, and relaxed it. r²SCAN in our DFT code at 500 eV (PAW, Γ point, dipole correction) then relaxed it for up to 12 steps, towards 0.12 eV/Å. Atoms tagged 0 stayed where the potentials put them, and those tagged 2 moved as one body. The undoped stacks' and crystalline oxides' values were calculated beforehand in our DFT code, with the same PAW files. A threshold shift is the vacuum step of a blank, which is the same stack with a layer of HfO₂, less this stack's. The learned potential is poor for open 4f shells, so it melted Y in place of Sm, and only the DFT relaxation tells the two apart. There Sm is trivalent, with its 4f electrons held in the core, so their levels are left out of the gap.", "check_against_measurements": "This method missed its check: for six elements, differences between mean shifts were 0.32 V off, where 0.25 was allowed and predicting no change gives 0.44. That supports a large change's direction, and not its size. The other quantities are unchecked. No measured shift was compared for Sm. Measured with Sr alone, in other stacks: the most negative of five caps of unknown dose (Kirsch et al., Applied Physics Letters, 2008), whose shifts were 0.25 to 0.6 V in size (Sivasubramani et al., VLSI Symposium 2007).", "limits": "There is no silicon channel, gate metal or fixed charge, and the layer was put at the interface by hand. The potentials have no explicit long-range electrostatics. PET-MAD's energies favour large dipoles more than r²SCAN's do, so it probably exaggerates differences between layers. The slab's free faces can set its gap. The melt's height is fixed by an assumed volume for each oxide, which the added thickness mostly repeats.", "note": "This is one small glass. Its step scatters from glass to glass by 0.6 to 1.2 V, depending on the layer, so only the mean of many is a prediction. A state's shares are as our DFT code divides it among the atoms, and another division would give other shares.", "caution": "Some of these results are doubtful; see the notes after them.", "zero_of_the_shifts": "The blank only adds HfO₂ to HfO₂, which should shift nothing, yet its vacuum step lies 0.26 ± 0.05 V from that of the stack with no layer, for an unknown cause. So the zero of these shifts is unsure by about that much, and those from the blank were mostly more negative than the measured ones.", "threshold_shift_of_all_cells_V": {"mean": -0.923, "standard_error": 0.067, "cells": 128, "mean_from_the_stack_with_no_layer": -0.659}, "r2SCAN": {"vacuum_step_hafnia_less_silica_eV": -1.235, "slab_gap_eV": 3.542, "highest_filled_state_shares": {"O": 0.94, "Si": 0.05, "Hf": 0.0, "Sr": 0.01, "Sm": 0.0}, "lowest_empty_state_shares": {"O": 0.42, "Si": 0.01, "Hf": 0.21, "Sr": 0.12, "Sm": 0.25}, "threshold_shift_V": -0.179, "largest_force_left_eV_per_angstrom": 0.111, "dopants": {"Sm": {"effective_coordination_number": 5.36, "oxygen_bond_angstrom": 2.316, "share_of_its_oxygens_on_Si": 0.53, "share_of_its_oxygens_on_Hf": 0.53}, "Sr": {"effective_coordination_number": 4.85, "oxygen_bond_angstrom": 2.525, "share_of_its_oxygens_on_Si": 0.5, "share_of_its_oxygens_on_Hf": 0.55}}, "Si_O_Si_bridges": 41, "oxygens_on_one_Si": 14, "O_O_bonds": 0}, "structure_from_the_learned_potentials": {"cell_angstrom": [10.5, 10.5, 29.0], "elements": "O O O O O Si Si O Si Si Si O Si Si O O O Si O Si Si O O Si Si Si O O O O O Si O O O O O O O O Si O O O Si O O O O O O O O Si O O O Si Si O Si Si Si O Si O Si O O O O O Hf O O O Hf O Hf O O O O O O O Hf O O O Hf Hf O O O O Hf O O O O O O Hf Hf O Hf O Hf O O Hf O O Hf Hf O O Hf O Hf O Hf O Hf O Hf O O Hf O Hf O O Hf O O O O O O O Hf Hf O Sr Sm O Sm Sr Sr Sm O O O O Sr O O O Sm O", "tags": "101011000000111100101101001100010011001110100001010111001011010010110110211222221212112212212221212111111112222111222112211211122212121221211211111111111111111111", "positions_angstrom": [[0.52, 6.225, 11.47], [6.463, 9.793, 5.192], [8.528, 6.588, 12.091], [7.145, 3.904, 5.573], [2.984, 7.174, 11.776], [9.421, 0.854, 8.975], [5.062, 9.721, 6.03], [4.737, 3.018, 6.116], [2.286, 0.317, 6.11], [1.471, 7.931, 7.379], [6.609, 5.971, 8.466], [3.157, 4.156, 7.846], [2.072, 5.86, 11.665], [9.608, 5.461, 11.73], [1.371, 8.276, 8.985], [6.442, 4.951, 12.491], [5.326, 6.929, 8.091], [5.747, 4.28, 6.308], [9.953, 5.54, 16.009], [3.699, 2.698, 7.306], [1.366, 9.663, 9.842], [2.267, 5.037, 13.043], [3.79, 0.089, 5.474], [3.044, 5.269, 14.481], [8.681, 3.822, 6.141], [6.807, 9.943, 8.46], [10.355, 10.285, 9.769], [4.313, 9.412, 11.542], [4.597, 8.189, 5.921], [6.177, 4.528, 7.859], [0.676, 4.201, 8.485], [3.46, 1.511, 9.778], [8.748, 3.639, 7.761], [8.982, 10.395, 5.253], [6.514, 8.43, 16.782], [6.709, 5.72, 9.997], [1.889, 9.407, 6.822], [8.011, 6.479, 7.745], [9.686, 2.266, 9.705], [7.784, 0.683, 8.985], [2.152, 4.085, 9.132], [4.516, 2.015, 8.525], [5.892, 2.245, 13.615], [9.978, 0.842, 7.47], [9.97, 1.032, 5.854], [5.452, 10.163, 7.57], [8.366, 7.775, 5.43], [2.254, 2.611, 9.778], [2.732, 6.909, 7.127], [1.603, 9.38, 11.438], [0.962, 0.732, 5.246], [4.282, 1.654, 11.132], [2.631, 0.127, 9.441], [2.953, 8.725, 12.14], [9.45, 2.54, 5.494], [2.49, 1.681, 6.984], [6.182, 7.69, 12.108], [7.912, 9.303, 5.771], [5.964, 9.145, 11.469], [6.399, 9.245, 9.877], [9.066, 6.73, 6.485], [7.029, 6.451, 12.744], [4.341, 6.862, 6.781], [4.889, 5.607, 5.876], [5.4, 0.842, 16.625], [9.337, 5.275, 5.803], [9.722, 3.758, 9.066], [4.427, 6.056, 14.3], [0.046, 7.358, 6.815], [2.555, 5.117, 10.297], [9.258, 4.67, 10.314], [7.828, 9.237, 7.405], [9.627, 9.38, 22.268], [9.343, 5.963, 20.198], [7.176, 2.659, 19.45], [0.24, 0.63, 21.988], [6.959, 7.629, 23.359], [5.807, 2.38, 23.798], [4.368, 2.378, 22.278], [2.999, 9.371, 23.74], [7.268, 9.646, 19.106], [0.555, 5.88, 23.804], [9.596, 2.108, 20.165], [5.808, 5.883, 23.798], [6.639, 7.096, 19.383], [4.841, 0.066, 17.974], [6.96, 4.13, 23.364], [2.998, 5.874, 23.752], [0.849, 3.379, 16.01], [0.241, 4.128, 21.991], [9.625, 2.38, 22.27], [2.717, 7.551, 19.565], [2.962, 0.628, 21.793], [5.488, 4.128, 21.982], [2.999, 2.37, 23.757], [1.333, 6.618, 18.603], [9.626, 5.88, 22.267], [1.848, 9.6, 19.598], [0.556, 2.377, 23.808], [4.728, 2.307, 16.762], [4.124, 2.46, 20.068], [3.876, 7.736, 17.957], [0.305, 4.139, 18.87], [1.073, 5.258, 17.119], [8.497, 7.719, 19.632], [1.658, 1.966, 20.04], [0.462, 0.511, 19.318], [5.489, 7.626, 21.972], [4.37, 5.876, 22.277], [2.965, 7.616, 21.792], [8.246, 2.384, 23.736], [5.577, 8.568, 18.605], [2.113, 1.012, 17.793], [3.659, 5.755, 20.104], [1.708, 7.625, 23.377], [1.706, 4.125, 23.384], [8.215, 4.13, 21.779], [2.191, 6.039, 15.624], [2.185, 3.865, 19.781], [8.215, 0.634, 21.779], [6.956, 0.63, 23.361], [9.008, 7.886, 17.698], [3.389, 0.636, 19.453], [8.247, 9.38, 23.728], [8.847, 4.105, 19.503], [9.341, 0.537, 18.08], [2.63, 2.405, 16.258], [2.963, 4.118, 21.8], [0.557, 9.378, 23.805], [4.372, 9.376, 22.27], [9.613, 9.508, 20.192], [1.708, 0.626, 23.379], [5.084, 0.055, 15.23], [0.243, 7.63, 21.983], [8.23, 9.631, 16.945], [5.808, 9.38, 23.791], [8.247, 5.884, 23.731], [4.345, 9.338, 20.154], [8.218, 7.628, 21.776], [9.386, 1.828, 14.187], [7.777, 4.923, 18.124], [5.486, 0.63, 21.976], [7.978, 0.93, 19.694], [9.642, 3.713, 14.785], [2.881, 9.195, 13.663], [4.323, 8.124, 15.44], [7.457, 0.815, 14.228], [7.035, 0.846, 16.608], [4.251, 0.861, 13.273], [5.395, 4.174, 18.762], [6.268, 3.52, 10.594], [7.997, 6.251, 16.354], [3.549, 3.811, 14.985], [6.545, 10.285, 12.453], [2.49, 1.3, 14.64], [7.088, 6.565, 14.379], [0.548, 10.5, 14.118], [9.767, 4.433, 12.958], [2.772, 4.033, 17.898], [7.799, 4.038, 15.397], [5.836, 4.236, 14.421], [8.888, 9.72, 15.139]]}, "structure_after_r2SCAN": {"cell_angstrom": [10.5, 10.5, 29.0], "elements": "O O O O O Si Si O Si Si Si O Si Si O O O Si O Si Si O O Si Si Si O O O O O Si O O O O O O O O Si O O O Si O O O O O O O O Si O O O Si Si O Si Si Si O Si O Si O O O O O Hf O O O Hf O Hf O O O O O O O Hf O O O Hf Hf O O O O Hf O O O O O O Hf Hf O Hf O Hf O O Hf O O Hf Hf O O Hf O Hf O Hf O Hf O Hf O O Hf O Hf O O Hf O O O O O O O Hf Hf O Sr Sm O Sm Sr Sr Sm O O O O Sr O O O Sm O", "tags": "101011000000111100101101001100010011001110100001010111001011010010110110211222221212112212212221212111111112222111222112211211122212121221211211111111111111111111", "positions_angstrom": [[0.579, 6.262, 11.381], [6.463, 9.793, 5.192], [8.619, 6.608, 12.069], [7.145, 3.904, 5.573], [3.077, 7.093, 11.621], [9.433, 0.849, 8.985], [5.062, 9.721, 6.03], [4.737, 3.018, 6.116], [2.286, 0.317, 6.11], [1.471, 7.931, 7.379], [6.609, 5.971, 8.466], [3.157, 4.156, 7.846], [2.11, 5.82, 11.584], [9.678, 5.476, 11.648], [1.362, 8.262, 8.983], [6.695, 4.811, 12.402], [5.326, 6.929, 8.091], [5.747, 4.28, 6.308], [10.33, 5.398, 15.771], [3.699, 2.698, 7.306], [1.391, 9.645, 9.835], [2.282, 4.964, 12.942], [3.79, 0.089, 5.474], [3.245, 5.104, 14.266], [8.681, 3.822, 6.141], [6.807, 9.943, 8.46], [10.39, 10.299, 9.789], [4.414, 9.327, 11.376], [4.597, 8.189, 5.921], [6.177, 4.528, 7.859], [0.676, 4.201, 8.485], [3.452, 1.484, 9.73], [8.748, 3.639, 7.761], [8.982, 10.395, 5.253], [6.928, 8.324, 16.53], [6.711, 5.722, 9.992], [1.889, 9.407, 6.822], [8.011, 6.479, 7.745], [9.676, 2.274, 9.707], [7.789, 0.666, 9.015], [2.145, 4.037, 9.107], [4.516, 2.015, 8.525], [6.194, 2.153, 13.299], [9.978, 0.842, 7.47], [9.97, 1.032, 5.854], [5.452, 10.163, 7.57], [8.366, 7.775, 5.43], [2.22, 2.55, 9.723], [2.732, 6.909, 7.127], [1.717, 9.346, 11.422], [0.962, 0.732, 5.246], [4.307, 1.649, 11.048], [2.651, 0.09, 9.394], [3.093, 8.623, 12.031], [9.45, 2.54, 5.494], [2.49, 1.681, 6.984], [6.19, 7.566, 12.085], [7.912, 9.303, 5.771], [6.05, 8.992, 11.354], [6.479, 9.08, 9.782], [9.066, 6.73, 6.485], [7.114, 6.348, 12.666], [4.341, 6.862, 6.781], [4.889, 5.607, 5.876], [5.795, 0.696, 16.41], [9.337, 5.275, 5.803], [9.722, 3.76, 9.052], [4.608, 5.849, 13.942], [0.046, 7.358, 6.815], [2.596, 5.039, 10.258], [9.265, 4.727, 10.243], [7.828, 9.237, 7.405], [10.064, 9.168, 22.004], [9.732, 5.758, 19.931], [7.571, 2.432, 19.28], [0.676, 0.418, 21.725], [7.395, 7.418, 23.095], [6.244, 2.168, 23.534], [4.804, 2.166, 22.015], [3.436, 9.16, 23.477], [7.685, 9.434, 18.905], [0.991, 5.668, 23.54], [10.022, 1.898, 19.906], [6.244, 5.671, 23.534], [7.106, 6.874, 18.972], [5.255, -0.064, 17.765], [7.396, 3.919, 23.1], [3.434, 5.663, 23.488], [1.162, 3.201, 15.87], [0.677, 3.916, 21.728], [10.061, 2.168, 22.007], [3.16, 7.352, 19.304], [3.398, 0.416, 21.529], [5.924, 3.916, 21.718], [3.435, 2.159, 23.493], [1.731, 6.425, 18.421], [10.062, 5.668, 22.003], [2.276, 9.384, 19.361], [0.992, 2.166, 23.544], [5.119, 2.176, 16.439], [4.546, 2.248, 19.816], [4.314, 7.529, 17.685], [0.717, 3.935, 18.671], [1.404, 5.077, 16.937], [8.937, 7.547, 19.375], [2.084, 1.76, 19.811], [0.897, 0.313, 19.052], [5.925, 7.414, 21.709], [4.807, 5.664, 22.014], [3.401, 7.404, 21.529], [8.683, 2.172, 23.472], [5.997, 8.386, 18.334], [2.499, 0.797, 17.59], [4.115, 5.556, 19.847], [2.144, 7.414, 23.114], [2.142, 3.913, 23.12], [8.652, 3.918, 21.515], [2.553, 5.875, 15.502], [2.592, 3.659, 19.552], [8.651, 0.422, 21.515], [7.392, 0.419, 23.098], [9.47, 7.767, 17.458], [3.802, 0.423, 19.244], [8.683, 9.169, 23.465], [9.253, 3.879, 19.286], [9.763, 0.358, 17.826], [2.927, 2.231, 16.089], [3.399, 3.906, 21.536], [0.993, 9.166, 23.541], [4.808, 9.164, 22.006], [10.04, 9.314, 19.932], [2.144, 0.414, 23.116], [5.474, -0.107, 15.037], [0.68, 7.419, 21.72], [8.635, 9.489, 16.706], [6.244, 9.168, 23.528], [8.684, 5.672, 23.467], [4.775, 9.117, 19.896], [8.654, 7.416, 21.512], [9.822, 1.684, 13.92], [8.168, 4.611, 17.894], [5.922, 0.418, 21.713], [8.402, 0.72, 19.456], [9.998, 3.552, 14.579], [3.115, 8.997, 13.573], [4.836, 7.908, 15.097], [7.814, 0.709, 13.958], [7.432, 0.713, 16.414], [4.466, 0.75, 13.128], [5.799, 3.942, 18.532], [6.279, 3.461, 10.542], [8.326, 6.113, 16.214], [3.717, 3.608, 14.701], [6.692, 10.138, 12.266], [2.709, 1.08, 14.544], [7.144, 6.457, 14.307], [0.856, 10.245, 13.919], [9.911, 4.388, 12.798], [3.158, 3.834, 17.67], [8.176, 3.804, 15.201], [6.07, 4.035, 14.379], [9.237, 9.534, 14.896]]}, "notes_on_the_results": {"known_limit": "Where our DFT code holds a lanthanide's 4f shell in the core, it uses pslibrary's PAW files with an added f projector. That projector was set by agreement with VASP, so a repeat in VASP isn't wholly independent. "}, "run_times": ["melt and quench of 2 cells with the learned potential PET-MAD, 64 runs (162 atoms): 2,085 to 5,682 s each on 4 vCPUs (AMD EPYC, Intel Xeon).", "r²SCAN relaxation in our DFT code, 128 runs (162 atoms): 158 to 825 s each on 16 vCPUs (AMD EPYC, Intel Xeon).", "HSE06 single point in our DFT code, 4 runs (162 atoms): 717 to 1,024 s each on 16 vCPUs (Intel Xeon)."]}